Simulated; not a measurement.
{"material": "amorphous Al₉₂Zr₈ oxide", "family": "amorphous high-κ oxides", "design": {"base": "Al", "second": "Zr", "second_percent": 8, "third": null, "third_percent": 0, "fourth": null, "fourth_percent": 0, "nitrogen": 0}, "nominal_atomic_percent": {"Al": 36.22, "O": 60.63, "Zr": 3.15}, "method": "One cell of this glass, which learned potentials quenched from the melt and DFT then relaxed. One cell's values scatter about the glass's. Springs kept the hot anions from pairing. So fast a quench leaves more disorder than a real glass has, and the composition may really crystallise or unmix. VASP then calculated the cells in r²SCAN+rVV10 at one k-point, without spin. A cell counts as relaxed if no force is over 0.15 eV/Å. A learned potential proposes how the ions follow a strain or a field, and directions in which it slides are pinned. That can leave one cell's modulus a fifth too high. The moduli are Voigt's averages, an upper bound. Neighbours are counted within 1.32 times the cation's usual distance to its three nearest anions, and their means are over the cations. The mean bond length averages each kind of bond's median. The formation energy is from the elements' crystals and molecules, whose runs had their own cutoff and k-meshes, with no correction. The electrons' responses are plain r²SCAN's. The spectrum is of independent electrons on a finer mesh, with the empty bands raised by HSE06's shift. Tauc's line is fitted where α is 30,000 to 200,000 per cm, and no gap is given where it ends well below the cells' lowest transitions. The index is at 633 nm, from ε∞ in a finite field, with that spectrum's dispersion.", "check_against_measurements": {"summary": "Against measurements on dense films and bulk glasses of oxides and oxynitrides, this method's mean error, and its root-mean-square error in a change, were: density 1% low and 5% (45 cases); Young's modulus 18% low and 21% (29 cases); index 1% high and 3% (34 cases); dielectric constant κ 3% low and 37% (76 cases); Tauc gap 13% low and 23% (31 cases, and 1 with no value). Over amorphous materials of all sorts, they were 1% high and 2% for 50 bond lengths, and 1% high and 13% for 53 coordination numbers. No formation energy or thermal conductivity was compared.", "properties": {"density": {"bar": "met", "least_change_taken_as_resolved": "12%"}, "Young's modulus": {"bar": "missed, with an error in a change of 21% (23% among films), against a bar of 11% and 64% for predicting no change", "least_change_taken_as_resolved": "26%"}, "refractive index": {"bar": "missed, with an error in a change of 4.1% among films, against a bar of 3.5% and 19% for predicting no change", "least_change_taken_as_resolved": "7%"}, "dielectric constant κ": {"bar": "missed, with an error in a change of 37% (45% among films), against a bar of 15% and 90% for predicting no change", "least_change_taken_as_resolved": "57%"}, "Tauc gap": {"bar": "missed, with an error in a change of 23%, against a bar of 9% and 39% for predicting no change", "least_change_taken_as_resolved": "26%"}, "mean bond length": {"bar": "missed, with an error in a change of 2.7% among films, against a bar of 2% and 22% for predicting no change", "least_change_taken_as_resolved": "4%"}, "mean coordination number": {"bar": "missed, with an error in a change of 13% (15% among films), against a bar of 10% and 69% for predicting no change", "least_change_taken_as_resolved": "17%"}}}, "atoms_in_the_cell": {"Al": 36, "O": 60, "Zr": 3}, "density_g_per_cm3": 3.438, "youngs_modulus_gpa": 177.122, "mean_coordination": 4.769, "mean_bond_length_angstrom": 1.847, "formation_energy_ev_per_atom": -3.257, "static_dielectric_constant": 9.334, "refractive_index": 1.733, "tauc_gap_ev": 5.368, "bulk_modulus_gpa": 146.02, "shear_modulus_gpa": 68.238, "electronic_dielectric_constant": 2.952, "hse06_gap_between_levels_at_gamma_ev": 5.213, "failures": [], "structure_from_the_learned_potential": {"cubic_cell_side_angstrom": 10.213, "positions_angstrom": {"Al": [[6.173, 4.57, 6.125], [8.684, 0.731, 0.943], [0.623, 6.455, 4.782], [5.036, 7.757, 0.493], [3.005, 9.942, 0.701], [3.601, 5.49, 1.689], [7.375, 8.832, 9.291], [3.477, 9.028, 5.85], [7.803, 9.244, 5.338], [1.108, 5.64, 9.956], [0.142, 9.285, 3.021], [3.78, 5.163, 8.152], [1.0, 0.762, 8.818], [0.965, 3.932, 4.688], [0.624, 9.715, 6.056], [7.168, 1.304, 4.011], [1.726, 3.591, 7.61], [10.06, 8.538, 10.037], [3.528, 2.293, 9.55], [5.215, 9.3, 3.322], [2.606, 8.058, 2.75], [8.717, 3.652, 0.6], [8.065, 5.799, 9.583], [10.151, 2.182, 3.058], [8.365, 4.321, 3.772], [5.46, 4.159, 0.47], [5.908, 0.747, 1.154], [5.069, 10.024, 8.531], [5.2, 3.54, 3.644], [9.071, 4.749, 6.755], [2.267, 8.057, 8.362], [9.317, 1.983, 6.246], [3.7, 5.984, 4.757], [5.292, 7.434, 7.246], [4.207, 2.16, 6.385], [8.735, 7.437, 7.073]], "O": [[1.085, 7.768, 3.718], [9.761, 8.239, 1.524], [4.956, 5.978, 0.616], [8.926, 8.334, 8.655], [5.792, 8.092, 9.009], [6.84, 0.25, 8.353], [7.814, 4.793, 5.505], [3.316, 3.662, 6.895], [7.057, 7.939, 6.479], [4.638, 9.173, 7.125], [8.148, 0.855, 5.479], [5.873, 8.179, 2.147], [9.498, 2.726, 4.598], [1.92, 9.704, 2.206], [3.589, 9.051, 4.016], [1.892, 8.626, 6.681], [2.072, 5.349, 5.04], [9.16, 3.385, 2.228], [2.911, 1.484, 0.728], [8.227, 5.843, 7.896], [10.078, 0.097, 9.983], [8.478, 3.04, 7.448], [5.742, 2.262, 0.163], [1.826, 2.306, 8.768], [4.794, 9.911, 0.083], [7.707, 5.689, 2.8], [0.434, 3.665, 6.449], [4.237, 2.37, 4.496], [0.91, 0.115, 4.441], [1.887, 5.049, 8.497], [2.273, 9.687, 9.16], [7.281, 1.142, 2.257], [5.9, 2.892, 6.72], [5.067, 4.893, 4.757], [10.037, 5.1, 3.996], [4.442, 1.466, 8.184], [8.579, 8.753, 3.716], [3.365, 8.136, 1.071], [6.293, 9.944, 4.503], [1.018, 7.362, 9.44], [5.44, 5.57, 7.396], [4.657, 0.531, 2.484], [7.164, 4.378, 10.149], [9.973, 6.331, 6.323], [9.801, 0.684, 2.315], [3.505, 6.522, 3.102], [7.408, 9.788, 0.532], [3.612, 6.964, 8.311], [6.862, 3.067, 3.873], [1.594, 2.681, 3.551], [9.376, 8.81, 6.12], [0.276, 0.879, 7.145], [4.175, 3.964, 9.44], [7.605, 7.198, 0.232], [3.175, 0.683, 5.778], [4.185, 7.308, 5.736], [8.488, 2.12, 10.035], [9.625, 5.033, 10.113], [2.018, 5.299, 1.124], [4.612, 4.003, 2.069]], "Zr": [[6.849, 2.225, 8.507], [2.85, 0.98, 3.716], [7.872, 7.513, 2.238]]}}, "structure_relaxed_by_dft": {"cubic_cell_side_angstrom": 10.212, "positions_angstrom": {"Al": [[6.176, 4.569, 6.125], [8.676, 0.734, 0.948], [0.621, 6.461, 4.787], [5.041, 7.762, 0.493], [2.996, 9.936, 0.699], [3.605, 5.497, 1.688], [7.38, 8.833, 9.284], [3.482, 9.027, 5.85], [7.799, 9.246, 5.342], [1.106, 5.635, 9.952], [0.145, 9.289, 3.019], [3.776, 5.164, 8.145], [0.994, 0.764, 8.818], [0.968, 3.941, 4.688], [0.621, 9.714, 6.051], [7.156, 1.302, 4.017], [1.726, 3.583, 7.602], [10.061, 8.534, 10.039], [3.534, 2.291, 9.552], [5.21, 9.293, 3.329], [2.604, 8.053, 2.755], [8.717, 3.656, 0.6], [8.068, 5.806, 9.588], [10.15, 2.185, 3.059], [8.367, 4.318, 3.774], [5.46, 4.163, 0.462], [5.904, 0.737, 1.154], [5.072, 10.025, 8.531], [5.207, 3.541, 3.635], [9.069, 4.753, 6.761], [2.265, 8.053, 8.357], [9.317, 1.989, 6.244], [3.706, 5.98, 4.764], [5.291, 7.434, 7.248], [4.211, 2.156, 6.381], [8.735, 7.437, 7.073]], "O": [[1.083, 7.77, 3.721], [9.762, 8.25, 1.528], [4.956, 5.982, 0.611], [8.931, 8.33, 8.65], [5.799, 8.088, 9.008], [6.842, 0.247, 8.344], [7.814, 4.794, 5.505], [3.314, 3.656, 6.887], [7.055, 7.939, 6.479], [4.628, 9.169, 7.137], [8.142, 0.86, 5.482], [5.874, 8.185, 2.147], [9.492, 2.732, 4.594], [1.92, 9.701, 2.207], [3.582, 9.047, 4.02], [1.89, 8.625, 6.676], [2.073, 5.357, 5.043], [9.156, 3.386, 2.228], [2.908, 1.481, 0.73], [8.215, 5.846, 7.898], [10.067, 0.095, 9.977], [8.477, 3.047, 7.451], [5.737, 2.257, 0.162], [1.828, 2.302, 8.767], [4.787, 9.902, 0.078], [7.696, 5.679, 2.797], [0.429, 3.659, 6.445], [4.254, 2.36, 4.491], [0.913, 0.12, 4.44], [1.886, 5.04, 8.495], [2.256, 9.681, 9.159], [7.273, 1.129, 2.266], [5.9, 2.895, 6.723], [5.07, 4.885, 4.757], [10.033, 5.108, 4.002], [4.437, 1.463, 8.182], [8.585, 8.759, 3.719], [3.368, 8.134, 1.079], [6.288, 9.939, 4.507], [1.019, 7.357, 9.44], [5.433, 5.57, 7.389], [4.649, 0.517, 2.479], [7.165, 4.383, 10.152], [9.972, 6.33, 6.33], [9.805, 0.69, 2.309], [3.507, 6.519, 3.108], [7.399, 9.798, 0.521], [3.61, 6.96, 8.313], [6.869, 3.067, 3.87], [1.596, 2.684, 3.556], [9.374, 8.809, 6.119], [0.273, 0.879, 7.142], [4.187, 3.96, 9.425], [7.617, 7.21, 0.238], [3.186, 0.679, 5.775], [4.194, 7.31, 5.732], [8.483, 2.123, 10.036], [9.625, 5.032, 10.107], [2.025, 5.295, 1.116], [4.616, 4.01, 2.065]], "Zr": [[6.854, 2.223, 8.507], [2.849, 0.983, 3.708], [7.871, 7.512, 2.249]]}}, "run_times": ["melt and quench on the learned potential PET-MAD-S 1.6 (with VASP's single points, to correct its pressure), 6 runs (99 to 102 atoms): 5,235 to 7,033 s each on 4 vCPUs (AMD EPYC).", "r²SCAN+rVV10 relaxation in VASP, 6 runs (99 to 102 atoms): 268 to 722 s each on 16 vCPUs (AMD EPYC, Intel Xeon).", "r²SCAN response to a field in VASP, 4 runs (99 atoms): 411 to 848 s each on 16 vCPUs (Intel Xeon).", "r²SCAN+rVV10 force constants in VASP, 4 runs (99 atoms): 467 to 609 s each on 16 vCPUs (AMD EPYC).", "r²SCAN+rVV10 elastic constants in VASP, 6 runs (99 to 102 atoms): 472 to 751 s each on 16 vCPUs (AMD EPYC, Intel Xeon).", "HSE06 levels in VASP, 4 runs (99 atoms): 95 to 167 s each on 16 vCPUs (AMD EPYC, Intel Xeon).", "r²SCAN optical spectrum in VASP, 4 runs (99 atoms): 291 to 743 s each on 16 vCPUs (AMD EPYC)."]}